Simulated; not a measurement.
{"formula": "MgGeN2", "space_group": "I-42d", "property": "point defect", "of": {"defect": "Ge vacancy"}, "method": {"name": "HSE06 supercell at one k-point, with the atoms held where r²SCAN left them after a search in PBEsol, and corrected for its size", "program": "VASP 6.6.1, with our DFT code for the band gap and the permittivities, and pydefect 0.10.1 for the correction"}, "notes": ["Charges from +4 to −4 were calculated, in a supercell of 80 atoms whose images lie 9.8 Å apart. There, at one mean-value k-point, away from Γ, VASP relaxed 57 defect structures with PBEsol, and then, with r²SCAN, the best at each charge that the defect held. A relaxation stops, often at its first step in the second functional, once it is predicted to gain under 4 meV more in the first or 8 meV in the second, and that gain is counted. One that runs out of steps may have up to 50 meV left. The size correction (after Kumagai and Oba) uses a static permittivity of 8.3 to 9.7 by axis.", "The remaining notes are on the crystal's structure and ground state.", "The gap in r²SCAN is typically 20 to 30% too narrow, by our tests."], "caution": "Some of these results are doubtful; see the notes after them.", "structure": {"cell": {"a": 4.681, "c": 8.559}, "sites": [["Mg", "4a", 0, 0, 0], ["Ge", "4b", 0, 0, 0.5], ["N", "8d", 0.2889, 0.25, 0.125]], "relaxed_in": "r²SCAN", "starting_structure": "a calculated one from the Alexandria database"}, "values": {"host_band_gap_eV": 3.96, "stable_charges": null, "transition_levels": [{"charges": "+4/+3", "above_valence_band_eV": 0.44, "below_conduction_band_eV": 3.52}, {"charges": "+3/+2", "above_valence_band_eV": 0.76, "below_conduction_band_eV": 3.2}, {"charges": "+2/+1", "above_valence_band_eV": 1.35, "below_conduction_band_eV": 2.61}, {"charges": "+1/0", "above_valence_band_eV": 2.38, "below_conduction_band_eV": 1.58}, {"charges": "0/-1", "above_valence_band_eV": 2.67, "below_conduction_band_eV": 1.29}, {"charges": "-1/-3", "above_valence_band_eV": null, "below_conduction_band_eV": null}, {"charges": "-3/-4", "above_valence_band_eV": 3.67, "below_conduction_band_eV": 0.29}]}, "ground_state": {"method": "r²SCAN", "program": "our DFT code", "energy_above_hull_meV_per_atom": 27, "magnetic_order": "none"}, "notes_on_the_results": {"notes": ["VASP then ran HSE06 on nine of the defect's structures and on the perfect cell, with the atoms held. Those are the states that were stable in r²SCAN or might become so, and the hybrid hasn't tested any other charge. The valence-band top is the perfect cell's highest level, moved by r²SCAN's step from its k-point to the true top, and the gap of 4.0 eV is HSE06's by our DFT code.", "The study in r²SCAN has these doubts. The closed shell at a charge of −2 came out unstable beside a stable open one, from whose structure it wasn't started. So a lower form or spin of it may have been missed, and its energy and levels aren't settled. With the Fermi level at the conduction-band bottom, Mg on Ge's site and a distant vacancy of Mg together cost 4.2 eV less, so there this vacancy may turn into such a pair. The hybrid ran only on its structures, so a level beside a charge of −2 isn't settled here either.", "As the Fermi level rises through the gap, the defect's charge seems to go from +4 to +3, then +2, then +1, then 0, then −1, then −3, then −4. (+4/+3) lies 0.44 eV above the valence-band top and 3.52 eV below the conduction-band bottom. (+3/+2) lies 0.76 eV above the valence-band top and 3.20 eV below the conduction-band bottom. (+2/+1) lies 1.35 eV above the valence-band top and 2.61 eV below the conduction-band bottom. (+1/0) lies 2.38 eV above the valence-band top and 1.58 eV below the conduction-band bottom. (0/−1) lies 2.67 eV above the valence-band top and 1.29 eV below the conduction-band bottom. (−1/−3) isn't settled, and came out 3.35 eV above the valence-band top and 0.60 eV below the conduction-band bottom. It takes more than one electron at once (negative U), and there the charge −2 lies 0.39 eV higher. (−3/−4) lies 3.67 eV above the valence-band top and 0.29 eV below the conduction-band bottom.", "Counting from the valence-band top, the study from r²SCAN's energies, in the same gap, has (+4/+3) at 0.36 eV; (+3/+2) at 0.76 eV; (+2/+1) at 1.40 eV; (+1/0) at 2.24 eV; (0/−1) at 2.61 eV; (−1/−3) at 3.13 eV; (−3/−4) at 3.84 eV. Not all of that study's levels are settled.", "At a charge of −4, its 4 nearest N (at first 1.87 Å away) move about 0.25 Å outwards. At a charge of −3, with one unpaired electron and 80% of the atoms' spin on two N, its 4 nearest N (at first 1.87 Å away) move about 0.25 Å outwards. At a charge of −1, with one unpaired electron and 64% of the atoms' spin on one N, one N atom nearby moves 2.0 Å, into the empty site, and then has 2 N at 1.41 to 1.44 Å. At a charge of 0, one N atom nearby moves 2.2 Å, into the empty site, and then has 2 N at 1.34 Å. At a charge of +1, with one unpaired electron and 55% of the atoms' spin on one N, one N atom nearby moves 2.3 Å, into the empty site, and then has 3 N at 1.43 Å.", "At a charge of 0, HSE06 leaves a force of 1.2 eV/Å, net of any in the perfect cell, on an atom, so that state might gain up to some tenths of an eV by relaxing.", "At a charge of −2 or above, the vacancy's holes can bond the anions around it in many ways. So further starting structures brought those anions together, or moved one towards the empty site. The most promising new structures, if any, were also relaxed in r²SCAN, and count where it finds them clearly lower. A still lower one isn't ruled out. That near the conduction-band bottom, and at so high a charge, (−3/−4) may not lie in the gap at all, given the error of the correction for the cell's size.", "At a charge of +1 it has in effect become N on Ge's site beside a vacancy of N. No barrier to that change was calculated, so a plain vacancy may persist, with other levels. Only the nearest neighbours are listed, so longer bonds may be left out.", "HSE06 often makes so wide a gap too narrow, by a few tenths of an eV or, in the widest, by over 2 eV, so levels may lie further from one edge or both than is given, and one just inside the true gap may be missed.", "The remaining notes are on the crystal's structure and ground state.", "The crystal lies 27 meV per atom above another structure of this formula, one from the Materials Project in space group Pna2_1."], "on_the_method": {"known_error": "This sort of defect wasn't checked systematically, but donors' levels deeper than 0.1 eV were 0.3 eV from measured ones on average, and anion vacancies' 0.5 eV."}}, "run_times": {"this_property": ["Our DFT code, r²SCAN single point (8 atoms, 5×5×5 k-mesh): 5 s on 4 vCPUs (AMD EPYC).", "Our DFT code, HSE06 single point with band energies (8 atoms, 75 k-points, bands at 2 k-points): 18 s on 16 vCPUs (AMD EPYC).", "Our DFT code, r²SCAN single point with band energies (8 atoms, 6×6×6 k-mesh, bands at 4 k-points): 6 s on 4 vCPUs (AMD EPYC).", "Our DFT code, r²SCAN DFPT Γ-point phonons, permittivity and Born charges with their ground state (8 atoms, 5×5×5 k-mesh, further k-points of its own for the field's response): 35 s on 4 vCPUs (AMD EPYC).", "pydefect, finite-size charge corrections, 62 runs: 2 to 4 s each on 4 vCPUs, summing to 2.2 min.", "Its runs, timed or not, include those on the perfect crystal, and the semilocal search for the defect's structures."]}}